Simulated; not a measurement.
{"material": "5 layers of WSe₂, stacked as AbA BcB AbA BcB CaC", "series": ["5 layers of WSe₂: the stacking changes"], "method": "Plane-wave PAW DFT in VASP, with static nuclei and a dipole correction, for a free-standing stack. It's relaxed in r²SCAN+rVV10 at 380 eV and 12×12 k-points, and again in each of rev-vdW-DF2, optB86b-vdW and LDA, on that method's own lattice. The lattice is the lone layer's. HSE06-D3(BJ) gives single points on the r²SCAN+rVV10 structures, at 350 eV and 6×6 k-points. Levels are generalised Kohn–Sham ones, on the mesh and the lines of symmetry, or for HSE06 on its mesh and at the main method's edges and valleys. Spin–orbit coupling is left out unless it's named, and starts with spin were tried in r²SCAN+rVV10. Each layer's type of structure is assumed, and it may never have been made in that form. The stacking is chosen, and keeps its threefold symmetry. It needn't be the lowest. The FFT grids are set by hand, so that compared runs share them, and VASP warns wherever one is under its accurate size.", "definitions": "A stacking's letters are its planes' sites from the bottom, with capitals for the anions and a space between layers. Two layers are parallel if the sites run the same way from the first plane of each to its second. The binding energy is against the layers alone on the same lattice, per area of one interface, and a spacing is between the facing planes of atoms. The potential's step is the electrostatic potential in the vacuum above less that below, and so is positive where the dipole points up. An electron's vacuum level is that much higher below than above. The polarisation is the dipole per area, which is ε₀ times the step. The moved electrons are those that cross the middle of a gap as the layers are put together.", "known_errors": ["Against measurements, r²SCAN+rVV10's mean absolute error, as a share of their mean, is 16% for the steps of BN's and four dichalcogenides' parallel stacks of 2 to 6 layers (chiefly Wang et al., arXiv:2108.07659, and Cao et al., arXiv:2407.20303; 14 values, mostly too low; 18% in changes between like cases, with 13 of 16 the right way; mark met); 0.3% for hexagonal layers' lattice constants, against their bulk crystals' (11 values, mostly too high; 2.2% in changes between like cases, with 53 of 53 the right way; mark met); 1.6% for the distances between layers' middles, against their bulk crystals' (13 values, mostly too high; 3.4% in changes between like cases, with 67 of 67 the right way; mark met). The marks are our own, and were set beforehand.", "r²SCAN+rVV10's steps are 10% off measured ones in bilayers and 20% in thicker stacks, for BN and dichalcogenides. It puts MoS₂'s above those of WS₂, MoSe₂ and WSe₂, where the one study of all four puts it lowest.", "The LDA has no long-range dispersion. Its binding energies in an early sample of bilayers differ from r²SCAN+rVV10's by 34% (144 cases, mostly below, and 50% at worst).", "Band edges and gaps weren't checked against measurements. These methods' gaps, HSE06's included, are usually under a free layer's quasiparticle gap."], "layers": [{"layer": "WSe₂", "structure": "trigonal prismatic (H)", "r²SCAN+rVV10": {"own_lattice_constant_A": 3.303, "strain_percent": 0.0, "size_of_its_own_step_V": 0.0}}], "each_layer_against_the_one_below": ["parallel", "parallel", "parallel", "parallel"], "lattice_constant_A": {"r²SCAN+rVV10": 3.303, "rev-vdW-DF2": 3.299, "optB86b-vdW": 3.297, "LDA": 3.252}, "binding_energy_meV_per_A2": {"r²SCAN+rVV10": 21.88, "LDA": 12.44}, "spacings_from_the_bottom_A": {"r²SCAN+rVV10": [3.277, 3.271, 3.271, 3.278], "rev-vdW-DF2": [3.184, 3.186, 3.186, 3.185], "optB86b-vdW": [3.196, 3.198, 3.198, 3.197], "LDA": [3.079, 3.088, 3.088, 3.079]}, "potential's_step_mV": {"r²SCAN+rVV10": -96.4, "rev-vdW-DF2": -106.5, "optB86b-vdW": -101.7, "LDA": -133.3, "HSE06-D3(BJ)": -90.7}, "methods_agree_on_its_sign": "yes", "polarisation_pC_per_m": {"r²SCAN+rVV10": -0.854, "rev-vdW-DF2": -0.943, "optB86b-vdW": -0.9, "LDA": -1.18, "HSE06-D3(BJ)": -0.803}, "rise_of_the_mean_potential_at_the_atoms_from_each_layer_to_the_next_mV": {"r²SCAN+rVV10": [-38.9, 46.7, -48.1, -54.7], "rev-vdW-DF2": [-40.8, 50.1, -52.1, -61.9], "rev-vdW-DF2 with spin–orbit coupling": [-40.2, 49.2, -51.4, -61.3], "optB86b-vdW": [-39.3, 47.7, -49.7, -58.6], "LDA": [-49.6, 60.7, -63.6, -78.0], "HSE06": [-36.0, 44.0, -45.3, -52.1]}, "electrons_moved_up_across_each_gap_1e12_per_cm2": {"r²SCAN+rVV10": [1.36, -1.48, 1.47, 1.49]}, "gap_eV": {"r²SCAN+rVV10": 1.25, "rev-vdW-DF2": 1.06, "rev-vdW-DF2 with spin–orbit coupling": 0.889, "optB86b-vdW": 1.085, "LDA": 0.977, "HSE06": 1.643}, "valence_and_conduction_edges_against_the_vacuum_above_eV": {"r²SCAN+rVV10": [-5.128, -3.878], "rev-vdW-DF2": [-5.156, -4.096], "rev-vdW-DF2 with spin–orbit coupling": [-5.085, -4.196], "optB86b-vdW": [-5.115, -4.031], "LDA": [-5.15, -4.172], "HSE06": [-5.299, -3.657]}, "their_places": {"r²SCAN+rVV10": ["Γ, with 4%, 22%, 32%, 32% and 10% on the layers from the bottom", "0.56 of the way from Γ to K, with 10%, 24%, 39%, 21% and 5% on the layers from the bottom"], "rev-vdW-DF2 with spin–orbit coupling": ["K, with 0%, 0%, 0%, 1% and 99% on the layers from the bottom", "0.56 of the way from Γ to K, with 11%, 23%, 40%, 21% and 5% on the layers from the bottom"], "HSE06": ["Γ, with 4%, 22%, 33%, 31% and 9% on the layers from the bottom", "0.56 of the way from Γ to K, with 10%, 24%, 38%, 21% and 5% on the layers from the bottom"]}, "r²SCAN+rVV10_structure": {"cell_A": [[2.8606, -1.6516, 0.0], [2.8606, 1.6516, 0.0], [0.0, 0.0, 44.0]], "fractional_positions": {"Se": "0.0000 0.0000 0.1617; 0.0000 0.0000 0.2375; 0.3333 0.3333 0.3120; 0.3333 0.3333 0.3878; 0.0000 0.0000 0.4621; 0.0000 0.0000 0.5379; 0.3333 0.3333 0.6122; 0.3333 0.3333 0.6880; 0.6667 0.6667 0.7625; 0.6667 0.6667 0.8383", "W": "0.3333 0.3333 0.1996; 0.6667 0.6667 0.3499; 0.3333 0.3333 0.5000; 0.6667 0.6667 0.6501; 0.0000 0.0000 0.8004"}}, "run_times": ["r²SCAN+rVV10 relaxation in VASP, 3 runs (3 atoms): 64 to 112 s each on 8 vCPUs (AMD EPYC).", "r²SCAN+rVV10 relaxation in VASP (15 atoms): 895 s on 16 vCPUs (AMD EPYC).", "r²SCAN+rVV10 single point and bands in VASP (15 atoms): 265 s on 32 vCPUs (AMD EPYC).", "rev-vdW-DF2 relaxation in VASP, 2 runs (3 atoms): 71 to 74 s each on 8 vCPUs (AMD EPYC).", "rev-vdW-DF2 relaxation in VASP (15 atoms): 273 s on 16 vCPUs (Intel Xeon).", "rev-vdW-DF2 single point and bands in VASP (15 atoms): 209 s on 16 vCPUs (AMD EPYC).", "rev-vdW-DF2 single point and bands with spin–orbit coupling in VASP (15 atoms): 1,204 s on 32 vCPUs (AMD EPYC).", "optB86b-vdW relaxation in VASP, 2 runs (3 atoms): 71 to 81 s each on 8 vCPUs (AMD EPYC, Intel Xeon).", "optB86b-vdW relaxation in VASP (15 atoms): 518 s on 16 vCPUs (AMD EPYC).", "optB86b-vdW single point and bands in VASP (15 atoms): 244 s on 16 vCPUs (Intel Xeon).", "LDA relaxation in VASP, 2 runs (3 atoms): 26 to 29 s each on 8 vCPUs (AMD EPYC).", "LDA relaxation in VASP (15 atoms): 295 s on 16 vCPUs (Intel Xeon).", "LDA single point and bands in VASP (15 atoms): 249 s on 16 vCPUs (AMD EPYC).", "r²SCAN+rVV10 single points with spin in VASP (15 atoms): 1,177 s on 16 vCPUs (AMD EPYC).", "r²SCAN+rVV10 single points of the layers, together and alone, in VASP (15 atoms): 775 s on 16 vCPUs (AMD EPYC).", "HSE06-D3(BJ) single point in VASP (15 atoms): 1,043 s on 32 vCPUs (Intel Xeon)."]}